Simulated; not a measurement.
{"property": "capture of carriers at a defect's level", "host": "α-quartz SiO₂", "formula": "SiO2", "space_group": "P3_221", "defect": "C on a site of Si next to an interstitial O", "symbol": "C_Si–O_i", "level": "(-1/-2)", "series": ["Capture at the levels of C_Si–O_i in α-quartz SiO₂", "Capture at the (-1/-2) level of C_Si in α-quartz SiO₂, alone and with a neighbouring defect", "Capture at the (-1/-2) level of O_i in α-quartz SiO₂, alone and with a neighbouring defect"], "method": "Every value is calculated by DFT, and not measured, in our plane-wave PAW DFT code. Each is under its method's name: the screened hybrid HSE06; DD-r²SCAN, which is r²SCAN with a share of 1/ε∞ = 0.417 of unscreened exact exchange; the middle-range hybrid HISS; or plain r²SCAN, whose gap is too narrow. The cell has 144 sites, on r²SCAN's lattice, with one mean-value k-point and smooth cutoffs centred on 510 eV (HSE06 and HISS) and 540 eV (DD-r²SCAN and r²SCAN). Each charge's start came from a search of many sites, shapes and spins in r²SCAN and HSE06, on an earlier build. HSE06 relaxed those starts. To find two states that a downhill path joins, one charge's structure is then given the other charge and relaxed. Each method relaxed both states at those spins, and followed each along the line through the minima, with closed shells kept unpolarised. Lower electronic states were searched for at both minima's structures, and not at the other points. The points take a looser SCF tolerance than the default, which moved a test's energy by under 0.2 meV. Where the carrier leaves its orbital on the defect, the difference of the two curves is extended as a straight line. Levels have Kumagai and Oba's correction (Phys. Rev. B 89, 195205), and count from that method's own band edges. The ions beyond the cell are added, as a second vibration that a point charge displaces, to the relaxation energies, Huang–Rhys factors, light, barriers and cross-sections. Cross-sections follow Alkauskas, Yan and Van de Walle (Phys. Rev. B 90, 075202), on each method's anharmonic curves. All take HSE06's electron–phonon coupling with the bands within 26 meV of the edge, uncorrected for the cell's charge, and a point charge's Sommerfeld factor at HSE06's harmonic mean mass. That analysis is by our own code. There is no spin–orbit coupling, dispersion term, vibrational entropy or narrowing of the gap by vibrations.", "lab_check": {"result": "This kind missed most of the marks that were set before it was compared with measurements. Only its levels passed. The figures are HSE06's, mostly for Si, Ge and GaN, and no gate oxide or silicon nitride was checked.", "levels": "Passed in HSE06 and DD-r²SCAN, and missed in the other two. 55 of 57 were found, and missed by 0.13 eV on average (10% of the gap), and by up to 0.67. DD-r²SCAN's missed by 0.13, HISS's by 0.18 and r²SCAN's by 0.28. Differences within a host missed by 0.14 eV, which is 90% of their mean size, though those over 0.2 eV had the right sign in 93% of pairs. The only three in oxides (Ga₂O₃ and ZnO) were all about 0.4 eV too shallow (34 to 71% of their depth). HSE06's gaps of GaN and AlN are 8% too narrow, and the other hybrids' 5 to 16% too wide. Oxides' gaps may be further off.", "relaxation_energies": "Missed. 20 were too large by 0.17 eV on average (53% of the measured mean), as an offset and not a factor, and the other hybrids' were larger still. In GaN about 0.07 eV of that comes from how the measured ones are defined. Changes within a host were good to 28%, and those over 0.1 eV had the right sign in 96% of pairs. Ten phonon energies were 37% too low, largely as they leave out the ions beyond the cell.", "light": "Missed. All 16 energies were too low, by 0.45 eV on average (17%; DD-r²SCAN's missed by 12% and HISS's by 11%) and by up to 1.3 in ZnO, though changes over 0.2 eV within a host all had the right sign. Ten widths in GaN were within 11% on average, but their order was unreliable.", "cross_sections": "Missed badly. 30 of 44 got a value. The 16 that release under three times their relaxation energy were off by a median factor of 10, and by up to 10⁵. The other 14 were off by a median factor of about 6,000, and by up to 10¹⁰ or more, nearly all too low, as were all 7 at attractive centres.", "barriers": "Missed. The cross-sections' own had a value for only 11, which missed by 0.02 eV on average, or as much as their size. Of the 16 classical barriers on the curves, 8 were under 0.1 eV, and the rest were 0.12 to 2.3 eV. So a high barrier or a small cross-section here doesn't show that the real capture is slow."}, "known_error": "A random sample, of 69 levels of 25 defects, was repeated in HSE06 in a cell about twice as large, at one k-point. In gaps over 2 eV the levels moved by 0.3% of the gap on average, the relaxation energies by 1.5% of their mean and the barriers by 5% of theirs. In narrower gaps those were 1.3%, 7% and 27%, the last mostly in a few cases. Cross-sections typically moved under twofold, but at worst by over 10⁵ (in Ge). By the later, fuller set of those repeats, about one in nine distances between the minima, and one in seven Huang–Rhys factors, moved by 10% or more. Searching 26 crossings in all coordinates changed their barriers by about 20% of their mean, and lowered 5 by over 0.1 eV. In a small cell, VASP's HSE06 repeated 172 sums of the two relaxation energies to 0.3% of their mean in the wider gaps, and to 0.5% in the narrower. In one more it ended in another electronic state, and was 55% higher. A barrier that rests on an extended curve is rough. Searching 61 defects again, with three times the random moves, found a lower state at 7 of their 183 stable charges (4%).", "definitions": "Q is the mass-weighted distance along the straight line from the higher charge's minimum (x = 0) to the lower's (x = 1). A charge's relaxation energy is its energy at the other's structure above its own minimum. Its phonon energy is from the cell's curvature along Q about that minimum, and its Huang–Rhys factor counts the phonons in its relaxation. A barrier on the curves is the least classical energy at which the two states meet, with the carrier at its band's edge. Tunnelling or a crossing off the line can make a real activation energy far lower, and a repulsive centre's field adds to it. Marcus's is (released − λ)²/4λ, for the mean relaxation energy λ, where the two are within twofold. A capture is inverted if it releases more than the final charge's relaxation energy. Light's energies are vertical ones, between the level and that band's edge. They're given where they lie in the gap and both charges keep the carrier on the defect, and don't show that it glows. A width is at half height, for a Gaussian. It takes one vibration along the line for all those in the cell, and so is narrower than they would give wherever soft and stiff ones both take part. A cross-section is for direct capture by many phonons alone, into one final structure, and is the coefficient over √(3kT/m), with the density-of-states mass. It leaves out capture through excited or hydrogen-like states, other vibrations, Auger capture and light, so a real one can be far larger. The carrier is taken to be in its band, though many oxides trap holes by themselves. A host's atom between the sites, with an empty site beside it, has sometimes just swung aside by about 1 Å, with its bonds whole. A small v is a vacancy.", "notes_with_values_in_HSE06_unless_they_name_another_method": ["Some of these results are doubtful; see the notes after them."], "band_gap_eV": {"HSE06": 7.82, "DD-r²SCAN": 10.58, "HISS": 8.97, "r²SCAN": 6.61}, "level_above_valence_band_eV": {"HSE06": 4.67, "DD-r²SCAN": 6.63, "HISS": 5.4, "r²SCAN": 3.87}, "distance_between_the_minima_u½Å": {"HSE06": 7.48, "DD-r²SCAN": 7.71, "HISS": 7.57, "r²SCAN": 7.24}, "longest_move_of_an_atom_Å": {"HSE06": 0.88, "DD-r²SCAN": 0.91, "HISS": 0.9, "r²SCAN": 0.84}, "part_of_each_relaxation_energy_from_ions_beyond_the_cell_eV": 0.33, "states": [{"charge": -1, "net_spin_μB": 1, "structure_in_HSE06": "One C lies on a 4-fold site of Si, with 4 O at 1.32 to 1.42 Å. One O lies between the sites, with 1 Si at 1.64 Å. Those two atoms are 2.77 Å apart.", "relaxation_energy_eV": {"HSE06": 2.22, "DD-r²SCAN": 2.76, "HISS": 2.61, "r²SCAN": 1.83}, "phonon_energy_meV": {"HSE06": 23, "DD-r²SCAN": 24, "HISS": 24, "r²SCAN": 23}, "Huang_Rhys_factor": {"HSE06": 85.0, "DD-r²SCAN": 100.0, "HISS": 98.0, "r²SCAN": 68.0}}, {"charge": -2, "net_spin_μB": 0, "structure_in_HSE06": "One O lies between the sites, with 1 C at 1.32 Å, 1 Si at 1.76 Å and 2 O at 2.20 to 2.25 Å. One C lies on a 4-fold site of Si, with 4 O at 1.32 to 1.42 Å. One O lies between the sites, with 2 Si at 1.66 to 1.72 Å. A 2-fold site of O is empty, 1.05 Å from the O, 1.82 Å from the C and 1.40 Å from the O.", "relaxation_energy_eV": {"HSE06": 2.71, "DD-r²SCAN": 2.71, "HISS": 2.72, "r²SCAN": 2.61}, "phonon_energy_meV": {"HSE06": 44, "DD-r²SCAN": 44, "HISS": 44, "r²SCAN": 45}, "Huang_Rhys_factor": {"HSE06": 57.0, "DD-r²SCAN": 57.0, "HISS": 57.0, "r²SCAN": 54.0}}], "electron_capture": {"reaction": "C_Si–O_i(-1) + e⁻ → C_Si–O_i(-2)", "centre": "repulsive", "energy_released_eV": {"HSE06": 3.16, "DD-r²SCAN": 3.95, "HISS": 3.57, "r²SCAN": 2.74}, "barrier_on_the_curves_eV": {"DD-r²SCAN": "not found, as the level stops moving", "HISS": "not found, as the level stops moving", "r²SCAN": 0.01}, "Marcus's_barrier_eV": {"HSE06": 0.05, "DD-r²SCAN": 0.14, "HISS": 0.08, "r²SCAN": 0.03}, "emitted_light_eV": {"HSE06": 0.44, "DD-r²SCAN": 1.24, "HISS": 0.84, "r²SCAN": 0.13}, "its_width_at_0_K_eV": {"DD-r²SCAN": 0.51, "HISS": 0.51}, "absorbed_light_that_frees_the_carrier_eV": {"HSE06": 5.38, "DD-r²SCAN": 6.72, "HISS": 6.18, "r²SCAN": 4.57}, "doubts_on_the_cross_section": "In HSE06 the curves cross close to the minimum at which the coupling was taken, where a coupling that is linear in the move vanishes, so the cross-section may be off tenfold or more, mostly by being too small. With the coupling at C_Si–O_i(-2) instead, HSE06 gives 1.6e-19 cm², though that coupling may be another orbital's. A point charge overstates the repulsion of so heavy or weakly screened a carrier.", "direct_multiphonon_cross_section_at_300_K_cm²": {"HSE06": 2.8e-22}, "in_HSE06": {"coupling_eV_per_u½Å": 0.011, "coupling_taken_at": "C_Si–O_i(-1)", "Sommerfeld_factor_at_300_K": 3.5e-05, "coefficient_at_300_K_cm³_per_s": 4.7e-15, "cross_section_cm²": {"150 K": 6.9e-24, "450 K": 1.8e-21}, "its_activation_energy_near_300_K_eV": 0.13}}, "hole_capture": {"reaction": "C_Si–O_i(-2) + h⁺ → C_Si–O_i(-1)", "centre": "attractive", "energy_released_eV": {"HSE06": 4.67, "DD-r²SCAN": 6.63, "HISS": 5.4, "r²SCAN": 3.87}, "barrier_on_the_curves_eV": {"HSE06": "not found, as the level stops moving", "DD-r²SCAN": "not found, as too few points count", "HISS": "not found, as the level stops moving", "r²SCAN": "not found, as the level stops moving"}, "Marcus's_barrier_eV": {"HSE06": 0.49, "DD-r²SCAN": 1.38, "HISS": 0.7, "r²SCAN": 0.31}, "emitted_light_eV": {"HSE06": 2.44, "DD-r²SCAN": 3.86, "HISS": 2.8, "r²SCAN": 2.03}, "its_width_at_0_K_eV": {"DD-r²SCAN": 0.62, "HISS": 0.6, "r²SCAN": 0.51}, "absorbed_light_that_frees_the_carrier_eV": {"HSE06": 7.38, "DD-r²SCAN": 9.34, "HISS": 8.13, "r²SCAN": 6.47}, "no_cross_section": "The curves give none."}, "agreement_between_methods": {"the_level_lies": {"in the gap's upper half": "HSE06, DD-r²SCAN, HISS and r²SCAN"}, "the_electron's_capture_is": {"inverted": "HSE06, DD-r²SCAN, HISS and r²SCAN"}, "the_hole's_capture_is": {"inverted": "HSE06, DD-r²SCAN, HISS and r²SCAN"}, "range_of_λ_among_the_hybrids_as_percent_of_its_mean": 10}, "atoms_in_HSE06": {"orbital_that_takes_the_carrier": "By Löwdin's projections at x = 0.5 and one k-point, which can make like atoms differ, it has 74% on O1 (mostly p) and 14% on O2 (mostly p), and 0% on the half of the atoms that is furthest from the defect.", "bonds_and_near_distances_that_change_most_Å_from_-1_to_-2": ["Si2–O1 2.837 → 1.719", "O11–Si2 1.626 → 1.872", "Si1–O10 1.660 → 1.777", "O2–Si1 1.851 → 1.758", "Si2–O9 1.609 → 1.667", "Si2–O7 1.610 → 1.659"], "columns": "atom | place at x = 0, in Å from the defect's middle | move to x = 1, in Å | moments at x = 0 and 1, in μB | Bader charges likewise", "nearest_atoms": ["C1 | -1.00 -0.07 0.95 | 0.06 0.04 0.05 | 0.01 0.00 | 2.29 2.30", "O1 | 1.00 0.07 -0.95 | -0.59 -0.29 -0.58 | 0.77 0.00 | -0.96 -1.66", "O2 | -0.73 0.87 0.06 | 0.17 0.14 0.21 | 0.14 0.00 | -1.30 -1.40", "O3 | -1.88 0.47 1.90 | 0.03 -0.02 0.07 | 0.01 0.00 | -1.41 -1.40", "O4 | -1.69 -1.18 0.42 | 0.05 0.12 -0.06 | 0.00 0.00 | -1.43 -1.44", "O5 | 0.12 -0.56 1.66 | 0.04 -0.02 0.04 | 0.00 0.00 | -1.40 -1.42", "Si1 | 0.62 1.66 -0.92 | -0.10 -0.29 -0.14 | 0.02 0.00 | 3.35 3.35", "O6 | 2.11 1.99 -1.69 | 0.01 -0.48 0.03 | 0.04 0.00 | -1.66 -1.67", "O7 | 2.14 -1.94 -2.29 | 0.11 0.18 0.03 | 0.01 0.00 | -1.67 -1.68", "Si2 | 0.62 -2.04 -2.81 | 0.01 0.48 0.23 | 0.00 0.00 | 3.35 3.35", "O8 | 0.17 -0.73 -3.62 | 0.06 0.05 -0.29 | 0.00 0.00 | -1.68 -1.68", "O9 | -0.39 -2.40 -1.61 | -0.02 -0.09 -0.06 | 0.00 0.00 | -1.68 -1.67", "O10 | 0.76 2.86 0.21 | 0.08 -0.04 -0.30 | 0.00 0.00 | -1.67 -1.65", "O11 | 0.59 -3.27 -3.88 | 0.15 0.23 0.14 | 0.00 0.00 | -1.67 -1.65"]}, "curves_in_HSE06": {"columns": "x | Q in u½Å | the cell's energy in eV above its own minimum, of C_Si–O_i(-1) | of C_Si–O_i(-2). Brackets mark a point that the curve leaves out, as one charge's electrons are changing their state there or before it, and a dash one that wasn't obtained.", "points": ["-0.70 | -5.26 | 2.620 | 5.355", "-0.54 | -4.03 | 1.424 | 4.188", "-0.37 | -2.80 | 0.631 | 3.372", "-0.22 | -1.61 | 0.190 | 2.842", "0.00 | 0.00 | 0.000 | 2.381", "0.12 | 0.94 | 0.050 | 2.166", "0.25 | 1.87 | 0.179 | 1.936", "0.38 | 2.81 | 0.362 | 1.656", "0.50 | 3.74 | 0.580 | 1.311", "0.62 | 4.68 | 0.826 | 0.912", "0.75 | 5.61 | 1.111 | 0.500", "0.88 | 6.55 | 1.462 | 0.154", "1.00 | 7.48 | (1.890) | 0.000", "1.13 | 8.42 | (2.416) | 0.234", "1.20 | 8.95 | (2.859) | 0.633", "1.28 | 9.56 | – | 1.439", "1.36 | 10.14 | – | 2.640"]}, "host_crystal": {"primitive_cell_Å": ["4.9192 0.0000 0.0000", "-2.4596 4.2602 0.0000", "0.0000 0.0000 5.4160"], "supercell_matrix": [[-2, 1, 0], [-2, -3, 0], [2, 1, 2]], "nearest_image_Å": 13, "means_over_directions_in_r²SCAN": {"optical_permittivity": 2.4, "static_permittivity": 4.5, "mean_longitudinal_optical_phonon_meV": 124}, "masses_of_one_band_and_valley_in_HSE06": {"electron": {"density_of_states": 0.49, "harmonic_mean": 0.49}, "hole": {"density_of_states": 4.2, "harmonic_mean": 3.0}}}, "notes_on_the_results": {"notes_with_values_in_HSE06_unless_they_name_another_method": ["C_Si–O_i(-1) is never the lowest charge (a negative U), by at least 0.14 eV: 0 and -2 are equal at 4.81 eV from the valence band's edge.", "In HSE06, HISS and r²SCAN the level stops moving along the line before it reaches the valence band. An excited state, which an extended curve may follow, or other motions could still take it there, so this doesn't show that holes are captured slowly.", "In HSE06 the carrier changes its orbital on the defect between the minima. The curves keep to one orbital, so barriers beyond that change are less sure.", "In HSE06, DD-r²SCAN, HISS and r²SCAN an atom moves by over 0.6 Å, so one straight vibration describes the change only roughly.", "In DD-r²SCAN and HISS the level stops moving along the line before it reaches the conduction band. An excited state, which an extended curve may follow, or other motions could still take it there, so this doesn't show that electrons are captured slowly.", "In r²SCAN the carrier moves to other atoms on the way to the valence band, and the curves follow it. Its first orbital might still reach the band.", "A level that involves a strongly relaxed state can depend on the cell. "]}, "run_times": ["HSE06 relaxation and search for lower electronic states in our DFT code, 3 runs (145 atoms): 17 to 48 s each on one H100.", "HSE06 in our DFT code: both charges' relaxations, the points of both curves, and the searches for lower electronic states (145 atoms): 141 s on one H100.", "HSE06 relaxation of the perfect supercell, and band edges in the primitive cell, in our DFT code (144 atoms): 15 s on one H200.", "HSE06 electron–phonon couplings with the band edges in our DFT code (145 atoms): 117 s on one H100.", "DD-r²SCAN in our DFT code: both charges' relaxations, the points of both curves, and the searches for lower electronic states (145 atoms): 224 s on one H100.", "DD-r²SCAN relaxation of the perfect supercell, and band edges in the primitive cell, in our DFT code (144 atoms): 14 s on one H200.", "HISS in our DFT code: both charges' relaxations, the points of both curves, and the searches for lower electronic states (145 atoms): 203 s on one H100.", "HISS relaxation of the perfect supercell, and band edges in the primitive cell, in our DFT code (144 atoms): 24 s on one H200.", "r²SCAN in our DFT code: both charges' relaxations, the points of both curves, and the searches for lower electronic states (145 atoms): 570 s on 32 vCPUs (Intel Xeon 6975P-C).", "r²SCAN relaxation of the perfect supercell, and band edges in the primitive cell, in our DFT code (144 atoms): 10 s on 32 vCPUs (AMD EPYC)."]}